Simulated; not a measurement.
{"formula": "Rb2CaSn2S4", "space_group": "C2/m", "property": "refractive index and optical absorption", "method": {"name": "r²SCAN+rVV10 by independent particles, moved to HSE06's gap, without excitons, local fields, phonons or spin–orbit coupling", "program": "dft", "known_error": "In our tests on 54 crystals with direct gaps over 1.2 eV, it missed the refractive index measured below the gap by 3% on average, while Abbe numbers were about a quarter too high, and absorption near the edge was often only half the measured."}, "notes": ["The onsets share the error of HSE06's gap. In our tests on 150 semiconductors to which it gave 1 to 4 eV, HSE06 missed the measured gap by 0.3 eV on average, and was up to about 1 eV too narrow in ionic ones.", "The remaining notes are on the crystal's structure and ground state.", "The gap in r²SCAN+rVV10 is typically 20 to 30% too narrow, by our tests."], "caution": "Some of these results are doubtful; see the notes after them.", "values": {"refractive_index_at_long_wavelengths": 2.55, "electronic_permittivity": 6.53, "refractive_index_at_589_nm": 2.85, "refractive_index_at_589_nm_by_polarisation": {"at 26° from a": 2.34, "at 54° from c": 2.45, "along b": 3.75}, "birefringence_at_long_wavelengths": 0.529, "birefringence_at_589_nm": 1.408, "abbe_number": null, "onset_of_direct_absorption_at_1_per_μm_eV": 1.53, "onset_above_band_gap_eV": 0.13, "onset_of_direct_absorption_at_10_per_μm_eV": 2.31, "direct_absorption_at_589_nm_per_μm": 9.7, "efficiency_of_an_ideal_solar_cell_0.5_μm_thick_by_direct_absorption_percent": 27.8}, "structure": {"cell": {"a": 17.164, "b": 4.036, "c": 8.418, "beta": 118.05}, "sites": [["Rb", "4i", 0.1137, 0, 0.5399], ["Ca", "2a", 0, 0, 0], ["Sn", "4i", 0.3066, 0, 0.9453], ["S", "4i", 0.1814, 0, 0.2433], ["S", "4i", 0.4603, 0, 0.1979]], "relaxed_in": "r²SCAN+rVV10", "starting_structure": "a calculated one from the Alexandria database"}, "ground_state": {"method": "r²SCAN+rVV10", "program": "dft", "energy_above_hull_meV_per_atom": 33, "magnetic_order": "none"}, "notes_on_the_results": {"notes": ["Every transition is moved up by 0.27 eV, which makes the least direct gap 1.49 eV, as in HSE06. The band gap in HSE06 is 1.40 eV, and without phonons nothing is absorbed between the two.", "The transition across r²SCAN+rVV10's least direct gap, at Γ, is weak: its Kane energy 2|p|²/m is 0.54 eV, as a mean over polarisations. The first transition at that point whose mean Kane energy is 1 eV or more lies 1.55 eV higher.", "Some polarisation reaches 1 per μm at 1.49 eV, and at 3.22 eV all of them do, a spread of 1.73 eV. The first polarisation lies at 28° from a and the last at 55° from c, 89° apart.", "Up to 8 eV, the mean ε₂, smoothed by 0.1 eV, has peaks of 6.2 at 2.6 eV, 7.5 at 4.7 eV, 7.5 at 5.9 eV and 5.9 at 7.2 eV.", "Light of 589 nm lies above the direct gap, so the index there is the real part of a complex one, which we haven't tested and which can change fast with the wavelength. The mean index rises by 0.0813 from 656 to 486 nm, for an Abbe number of 22.6, which doesn't count, since the crystal absorbs at or near those wavelengths.", "The mean indices, the absorption, its onsets and the efficiency are from n and k averaged over the three principal polarisations, whose permittivities are the eigenvalues of the complex tensor. The electronic permittivity is the mean of those eigenvalues in the static limit, and so needn't be the mean index squared. At 589 nm the three polarisations have indices of 2.35, 2.44 and 3.75, and coefficients 4πk/λ of 15, 0.37 and 14 per μm. The onsets that are given for single polarisations are for linear ones, which needn't be these. Where the polarisations differ much, a real film or powder can be far from their mean, depending on its grains' size and orientation.", "Sunlight (AM1.5G) offers 33.0 mA/cm² above the band gap of 1.40 eV, of which a film 500 nm thick on a mirror, with no reflection at its front, absorbs 27.5 by direct transitions. With only the radiative loss of a perfect absorber with that gap, a film's efficiency would be 27.8%."]}, "run_times": {"this_property": ["HSE06 single point with band energies, 2 runs (9 atoms, 80 k-points): 10 s (bands at 1 k-point) and 21 s (bands at 4 k-points) on 16 vCPUs.", "r²SCAN+rVV10 single point with independent-particle optics (9 atoms, 64 k-points, 32-point k-mesh for the optics, 91 bands, k·p interpolation between the k-points): 24 s on 4 vCPUs (AMD EPYC).", "r²SCAN+rVV10 single point with independent-particle optics (9 atoms, 64 k-points, 1 k-point for the optics, 20 empty bands): 18 s on 4 vCPUs (AMD EPYC).", "Together these used 11 vCPU-minutes."]}}